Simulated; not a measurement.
{"formula": "Tl2AgPSe4", "space_group": "I-4", "property": "spin–orbit splittings at the band edges", "method": {"name": "r²SCAN with spin–orbit coupling", "program": "dft", "known_error": "In our tests on 11 semiconductors with no atom heavier than tellurium, r²SCAN's split-off energies were typically 5% under the measured ones (in Carrier and Wei, arXiv:cond-mat/0403409), while its gaps are usually too narrow, and its spin splittings have had only one test against measurement (Sakano et al., arXiv:1205.3005)."}, "notes": ["The bands, and so the gap, were made self-consistent with spin–orbit coupling, with no atom moved.", "Coordinates of k are in the reciprocal axes of the conventional cell.", "The remaining notes are on the crystal's structure and ground state.", "r²SCAN+rVV10 puts Cu's and Ag's filled d levels too high, so such a compound's gap is typically 0.6 to 1.1 eV too narrow, and can close."], "structure": {"cell": {"a": 7.602, "c": 7.704}, "sites": [["Tl", "2a", 0, 0, 0], ["Tl", "2c", 0, 0.5, 0.25], ["Ag", "2b", 0, 0, 0.5], ["P", "2d", 0, 0.5, 0.75], ["Se", "8g", 0.1463, 0.2973, 0.5989]], "relaxed_in": "r²SCAN+rVV10", "starting_structure": "a calculated one from the Alexandria database"}, "values": {"r²SCAN_gap_without_the_coupling_eV": 1.25, "r²SCAN_gap_with_the_coupling_eV": 1.17, "valence_top_at": "zone-boundary point k = (0, 0, 1)", "conduction_bottom_at": "zone-boundary point k = (0.5, 0.5, 0.5)", "valence_spin_splitting_meV": 0, "valence_spin_splitting_coefficient_α_eV_Å": 0.07, "conduction_spin_splitting_meV": 83}, "ground_state": {"method": "r²SCAN+rVV10", "program": "dft", "energy_above_hull_meV_per_atom": 44, "magnetic_order": "none"}, "notes_on_the_results": {"notes": ["Without the coupling, neither edge is a threefold level that lies clear of the other bands, so no split-off energy is given.", "Spins at the valence edge: the band's two branches lie within 1 meV of each other. Near the zone-boundary point k = (0, 0, 1) they part by 2αk, with a linear coefficient α of 0.07 eV Å across [0 0 1] and next to nothing along it. The spins turn the opposite way to k as k goes round the point, in Dresselhaus's pattern. Their component along any one axis makes up at most 50% of their squared length, with each direction of k weighted by its splitting squared. Rashba's pattern makes up 0% of the spins' squared length, with the same weights.", "Spins at the conduction edge: the band's two branches lie 83 meV apart, with their spins along [0 0 1]. The edge is a valley away from the k-points at which time reversal makes them meet, so it has no linear coefficient."]}, "run_times": {"this_property": ["r²SCAN single point, 2 runs (8 atoms): 4 s (45 k-points) and 8 s (192 k-points) on 4 vCPUs (AMD EPYC).", "r²SCAN single point with band energies, 2 runs (8 atoms, 45 k-points): 5 s (bands at 7 k-points) and 9 s (bands at 43 k-points) on 4 vCPUs (AMD EPYC).", "r²SCAN+SOC single point with band energies (8 atoms, 45 k-points, with a search for the band edges over many further k-points): 43 s on 16 vCPUs (Intel Xeon).", "Together these used 13 vCPU-minutes."]}}